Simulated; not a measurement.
{"formula": "Ca3Cr3N5", "space_group": "P-1", "property": "magnetic moments under pressure", "method": {"name": "r²SCAN, from cells of slightly less and more volume with the shape and atoms relaxed, at 0 K", "program": "dft", "known_error": "In our tests of r²SCAN on three strongly magnetic metals, the net moment's fall with pressure was within 12% of the measured one in two of them, but three times too small in YFe₂, and in 29 crystals whose d ln m/d ln V was 1 or more, another meta-GGA found no magnetic order in half, and typically differed by a factor of two in the rest."}, "notes": ["The remaining notes are on the crystal's structure and ground state.", "r²SCAN can give a metal moments that are too large, or that the real one lacks, and can choose the wrong order.", "r²SCAN puts the magnetic metals Cr, Fe and Co too low in energy beside many of their compounds, so this crystal's energy above the hull may be too high."], "caution": "The crystal's structure or ground state is in some doubt; see the notes after the results.", "values": {"log_moment_slope_with_log_volume": 1.11, "hydrostatic_bulk_modulus_GPa": 111}, "structure": {"cell": {"a": 5.682, "b": 6.9, "c": 8.255, "alpha": 107.7, "beta": 104.54, "gamma": 96.08}, "sites": [["Ca", "2i", 0.1549, 0.1654, 0.2025], ["Ca", "2i", 0.1659, 0.3645, 0.8818], ["Ca", "2i", 0.3153, 0.924, 0.6081], ["Cr", "2i", 0.2063, 0.4594, 0.5674], ["Cr", "2i", 0.3748, 0.6215, 0.2947], ["Cr", "2i", 0.4011, 0.8191, 0.9693], ["N", "2i", 0.1034, 0.5665, 0.3765], ["N", "2i", 0.26, 0.032, 0.9031], ["N", "2i", 0.2595, 0.7252, 0.1085], ["N", "2i", 0.3397, 0.2117, 0.511], ["N", "2i", 0.4632, 0.6073, 0.7939]], "relaxed_in": "r²SCAN", "starting_structure": "a calculated one from the Materials Project"}, "ground_state": {"method": "r²SCAN", "program": "dft", "energy_above_hull_meV_per_atom": 110, "magnetic_order": "antiferromagnetic"}, "notes_on_the_results": {"notes": ["With 2% less and more volume (steps of 0.02 in ln V), and the shape and atoms relaxed, in the same magnetic order, the pressure changes by +2.32 and −2.12 GPa, which is a bulk modulus of 111 GPa. Each 1% of volume changes a by 0.41%, b by 0.09% and c by 0.38%, and the angles too.", "The integral of the spin density's size, which is 0.62 μB per atom, changes by −2.21% when squeezed and by +2.23% when stretched, so d ln m/d ln V is 1.11.", "The remaining notes are on the crystal's structure and ground state.", "Without a U, r²SCAN may turn an insulating nitride with moments into a metal: in our tests HSE06 opened a gap of over 0.3 eV in 12 of 40 such metals."]}, "run_times": {"this_property": ["r²SCAN relaxation in a fixed cell, 9 runs (22 atoms, 330 k-points, spin-polarised): from 4.4 min (3 steps) to 7.5 min (6 steps) on 16 vCPUs (AMD EPYC), summing to 53 min."]}}